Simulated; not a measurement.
{"molecule": "AlH2(SMe)", "what": "The cross section and rate for the ionisation of dihydrido(methanethiolato)aluminium by electrons, with its polarisability, in the gas", "formula": "CH5AlS", "ligands": {"SMe": "methanethiolato"}, "about": "Each species is calculated as one molecule in vacuum, in its lowest form found. Molecules are chosen to fill series, and some have never been made.", "series": ["The ions of MH2(SMe), in the gas", "The ions of Al(SMe)X2, in the gas", "The ions of AlH2X, in the gas"], "method": {"structure": "The lowest form found of the neutral, a singlet, from starts that the learned potential OrbMol-v2 proposed. It was relaxed in ωB97X-D3(BJ), in PySCF.", "cross_section": "The binary-encounter-Bethe (BEB) model of Kim and Rudd (Phys. Rev. A 50, 3954), a formula with no fitted constant, on the binding and kinetic energies of Hartree–Fock orbitals from PySCF 2.15.1. Those are in def2-TZVP. The level with the largest share (96%) of the orbital that ωB97X-D3(BJ)'s ion lacks is moved to ωB97M-V's vertical ionisation energy, as is any that lies above that, and the others keep Hartree–Fock's energies, which are often too deep. The rates depend strongly on those levels, so they're rougher than the peak. It's the total over all the ions that a collision gives, but leaves out excitation followed by autoionisation. Orbitals of like energies are listed together. Atoms beyond Ne have that basis uncontracted, and SBKJC core potentials, after Huo and Kim (Chem. Phys. Lett. 319, 576). Ionisation from those cores is left out.", "on_G₀W₀'s_levels": "The same sum, on ωB97X-D3(BJ)'s orbitals in that basis, with their binding energies from PySCF's G₀W₀ (density-fitted, by analytic continuation), and with no level moved. Each estimates a band of the photoelectron spectrum, without spin–orbit coupling, though beyond about 20 eV a real band often breaks up into satellites. Levels that DFT puts deeper than 40 eV only keep DFT's energies, and are marked so. A level's make-up is Löwdin's, in the free atoms' orbitals.", "dipole_and_polarisability": "ωB97M-V without its VV10 term, in PySCF, with all electrons in x2c-TZVPPall and diffuse functions. The polarisability is the electronic part alone, from the dipole in small static fields."}, "checks_against_measurements": ["On 13 measured peak cross sections of main-group molecules (etchants, CO2 and halides of Si, Ga, Ge and Sn), BEB on Hartree–Fock's levels is off by a mean of 1.54 Å² (20.6%), and it misses the limits that were set beforehand (20% in values, 50% in their differences, and 85% of those with the right sign). Its mean signed error is -9.8%, and its largest is 3.71 Å². Its differences between related molecules are 38% off, and 10 of the 11 that are clearly not zero have the right sign. On those 13, BEB on G₀W₀'s levels is off by 22.7%, and misses the limits too. On 7 more (alcohols, oxides of nitrogen and C2H2), which are too few to judge, the two are off by 12.5% and 20.6%, or 16.1% and 19.5% with a rough value for SiMe4.", "The rates, and the cross sections away from the peak, aren't checked.", "On 240 measured photoelectron bands up to 20 eV, of 50 small closed-shell molecules with no metal (matched in order), G₀W₀ is off by a mean of 0.24 eV (1.6%) and at most 1.0 eV, which passes the limit of 3% that was set beforehand. On 58 measured first bands of closed shells, many with heavy atoms, G₀W₀ is off by a mean of 0.15 eV (1.3%) and at most 0.5 eV, which passes the limit of 3% that was set beforehand. Radicals' aren't checked.", "On 16 measured polarisabilities (of hydrides, halides, three metallocenes and OsO4), ωB97M-V is off by a mean of 0.31 Å³ (3.6%), which passes the limit of 6% that was set beforehand, as do its trends. It had no case like this one, so this counts as unchecked."], "vertical_ionisation_energy_eV": {"ωB97M-V": 9.44, "PBE0-D3(BJ)": 9.36, "r²SCAN-D4": 9.37, "B2GP-PLYP-D3(BJ)": 9.4, "CCSD(T)": 9.51}, "Hartree–Fock_orbitals_[binding_eV,kinetic_eV,electrons]": [[9.8, 18.4, 2, "moved to the ionisation energy"], [10.9, 19.2, 2], [11.8, 14.3, 2], [13.3, 21.2, 2], [14.9, 16.0, 2], [16.1, 25.2, 2], [16.6, 20.8, 2], [23.1, 22.0, 2], [27.9, 23.8, 2], [306.4, 436.0, 2]], "BEB_cross_section_Å²": {"10 eV": 0.113, "12 eV": 0.698, "15 eV": 2.17, "20 eV": 4.84, "30 eV": 8.18, "50 eV": 10.4, "70 eV": 10.5, "100 eV": 9.79, "200 eV": 7.3, "500 eV": 4.08, "1000 eV": 2.42}, "its_peak": {"eV": 62, "Å²": 10.5}, "BEB_rate_coefficient_for_Maxwellian_electrons_m³_per_s": {"kT = 2 eV": {"value": 3.8e-16, "with_the_methods'_highest_and_lowest_ionisation_energies": [3.7e-16, 3.9e-16]}, "kT = 3 eV": {"value": 2.9e-15, "with_the_methods'_highest_and_lowest_ionisation_energies": [2.8e-15, 2.9e-15]}, "kT = 5 eV": {"value": 1.8e-14, "with_the_methods'_highest_and_lowest_ionisation_energies": [1.7e-14, 1.8e-14]}, "kT = 10 eV": {"value": 8.4e-14, "with_the_methods'_highest_and_lowest_ionisation_energies": [8.3e-14, 8.4e-14]}}, "on_G₀W₀'s_levels": {"G₀W₀_levels_[binding_eV,kinetic_eV,electrons,make-up]": [[9.6, 18.8, 2, "83% S 3p"], [10.6, 19.5, 2, "71% S 3p"], [11.5, 14.5, 2, "64% H 1s, 28% Al 3p"], [12.8, 21.4, 2, "35% S 3p, 25% C 2p"], [14.2, 18.0, 2, "39% H 1s, 26% C 2p"], [15.1, 25.4, 2, "58% C 2p, 32% H 1s"], [15.6, 19.2, 2, "39% C 2p, 30% H 1s"], [20.4, 23.4, 2, "38% S 3s, 20% H 1s"], [24.2, 23.4, 2, "34% C 2s, 33% S 3s"], [280.3, 435.5, 2, "99% C 1s", "DFT's"]], "BEB_cross_section_Å²": {"10 eV": 0.0766, "12 eV": 0.758, "15 eV": 2.37, "20 eV": 5.28, "30 eV": 8.88, "50 eV": 11.1, "70 eV": 11.2, "100 eV": 10.4, "200 eV": 7.73, "500 eV": 4.31, "1000 eV": 2.55}, "its_peak": {"eV": 60, "Å²": 11.3}, "BEB_rate_coefficient_for_Maxwellian_electrons_m³_per_s": {"kT = 2 eV": 4e-16, "kT = 3 eV": 3.1e-15, "kT = 5 eV": 1.9e-14, "kT = 10 eV": 9.1e-14}, "agreement": "Its first level, at 9.60 eV, is 2% above ωB97M-V's vertical ionisation energy. Its peak is 7% above that on Hartree–Fock's levels, and its rate at kT = 3 eV is 8% above theirs."}, "in_ωB97M-V": {"dipole_moment_D": 1.38, "mean_polarisability_Å³": 9.64}, "atoms_in_ωB97X-D3(BJ)_Å": "Al 0.000 0.000 0.000; H -0.483 -1.229 -0.862; H 1.388 0.733 -0.186; C -0.373 2.119 2.244; S -1.329 0.735 1.538; H 0.590 2.236 1.748; H -0.209 1.929 3.304; H -0.947 3.038 2.130", "run_times": ["ωB97X-D3(BJ) relaxations of a neutral species, with its vibrations, and its single points in four functionals and with spin–orbit coupling, and its ions at that structure, its Hartree–Fock orbitals and its dipole in small fields, in PySCF (8 atoms): 182 s on 4 vCPUs (Intel Xeon).", "ωB97X-D3(BJ) single points of a neutral and its cation, with the neutral's Hartree–Fock orbitals and G0W0 levels, in PySCF (8 atoms): 32 s on 4 vCPUs (Intel Xeon)."]}